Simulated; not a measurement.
{"material": "amorphous SiO₂/largely crystalline HfO₂ with an oxide layer of 75% Ta and 25% Ca", "family": "dipole layers between amorphous silica and largely crystalline hafnia", "design": {"dopant": "Ca", "codopant": "Ta", "share": 75}, "added_cations_1e14_per_cm2": {"Ca": 1.81, "Ta": 5.44}, "method": "Learned potentials made this structure. NEP89 quenched the two films, and PET-MAD relaxed them, and then, with every mass set to 25 u, melted the middle of the stack at 5000 K, held it at 3200 K for 4.5 ps, cooled it to 1400 K in 9 ps and then to 100 K, and relaxed it. r²SCAN at 500 eV (PAW, Γ point, dipole correction) then relaxed it for up to 12 steps, towards 0.12 eV/Å. Atoms tagged 0 stayed where the potentials put them, and those tagged 2 moved as one body. The undoped stacks' and crystalline oxides' values were calculated beforehand in the DFT code, with the same PAW files. A threshold shift is the vacuum step of a blank, which is the same stack with a layer of HfO₂, less this stack's.", "check_against_measurements": "This method missed its check: for six elements, differences between mean shifts were 0.32 V off, where 0.25 was allowed and predicting no change gives 0.44. That supports a large change's direction, and not its size. The other quantities are unchecked. No measured shift was compared for Ca.", "limits": "There is no silicon channel, gate metal or fixed charge, and the layer was put at the interface by hand. The potentials have no explicit long-range electrostatics. PET-MAD's energies favour large dipoles more than r²SCAN's do, so it probably exaggerates differences between layers. The slab's free faces can set its gap. The melt's height is fixed by an assumed volume for each oxide, which the added thickness mostly repeats.", "note": "This is one small glass. Its step scatters from glass to glass by 0.6 to 1.2 V, depending on the layer, so only the mean of many is a prediction. A state's shares are as the DFT code divides it among the atoms, and another division would give other shares.", "zero_of_the_shifts": "The blank only adds HfO₂ to HfO₂, which should shift nothing, yet its vacuum step lies 0.26 ± 0.05 V from that of the stack with no layer, for an unknown cause. So the zero of these shifts is unsure by about that much, and those from the blank were mostly more negative than the measured ones.", "threshold_shift_of_all_cells_V": {"mean": -0.268, "standard_error": 0.07, "cells": 128, "mean_from_the_stack_with_no_layer": -0.003}, "r2SCAN": {"vacuum_step_hafnia_less_silica_eV": -1.02, "slab_gap_eV": 3.601, "highest_filled_state_shares": {"Si": 0.0, "O": 0.96, "Hf": 0.03, "Ta": 0.01, "Ca": 0.0}, "lowest_empty_state_shares": {"Si": 0.02, "O": 0.36, "Hf": 0.04, "Ta": 0.58, "Ca": 0.0}, "threshold_shift_V": -0.812, "largest_force_left_eV_per_angstrom": 0.113, "dopants": {"Ca": {"effective_coordination_number": 4.9, "oxygen_bond_angstrom": 2.375, "share_of_its_oxygens_on_Si": 1.0, "share_of_its_oxygens_on_Hf": 0.4}, "Ta": {"effective_coordination_number": 4.87, "oxygen_bond_angstrom": 1.928, "share_of_its_oxygens_on_Si": 0.55, "share_of_its_oxygens_on_Hf": 0.52}}, "Si_O_Si_bridges": 32, "oxygens_on_one_Si": 33, "O_O_bonds": 0}, "structure_from_the_learned_potentials": {"cell_angstrom": [10.5, 10.5, 30.0], "elements": "Si O O O O Si O Si O O O O O O O O Si O O O O Si Si O Si Si Si Si O O O O O O O O O Si O O O Si Si O O O Si O Si Si Si Si O O Si O O O O O O O Si Si O O Si Si O Si O O Hf O O O Hf O O Hf O Hf Hf Hf O O O Hf Hf Hf O O O O O O O O O O O Hf O Hf Hf O O O Hf Hf O Hf O Hf O O O O O Hf Hf O O O O O Hf O O O O Hf Hf O Hf O O O O O O O Hf Hf O Ta O O Ca O O Ta Ta O O O Ta Ta O O O Ca O O O Ta O O O", "tags": "1111100110011010000000000111011101111111110010011001101101101011000000012121111111212112121212121221222211211111112122222122211122122111222212221111111111111111111111111", "positions_angstrom": [[2.671, 10.322, 11.364], [8.607, 5.647, 11.558], [2.105, 6.387, 14.749], [1.628, 3.809, 11.267], [4.078, 0.106, 10.588], [8.188, 0.898, 7.049], [1.486, 5.811, 5.4], [2.606, 2.557, 17.031], [3.0, 5.813, 12.289], [5.612, 6.841, 7.397], [10.018, 4.666, 8.66], [8.162, 3.426, 10.262], [9.993, 9.966, 13.297], [2.063, 1.444, 8.02], [8.637, 9.014, 10.749], [3.98, 1.221, 6.072], [5.26, 0.381, 6.642], [0.76, 6.857, 7.716], [5.217, 0.581, 8.243], [10.128, 4.132, 6.153], [8.543, 2.496, 7.376], [6.962, 6.324, 8.195], [1.515, 7.2, 6.309], [6.756, 0.891, 6.237], [4.861, 9.972, 9.351], [1.672, 5.422, 11.392], [9.082, 2.086, 10.565], [5.826, 8.466, 14.246], [9.312, 0.175, 6.075], [1.075, 3.083, 16.565], [6.429, 3.13, 14.622], [0.45, 6.104, 12.174], [3.102, 7.544, 6.523], [10.059, 2.299, 11.847], [6.311, 4.567, 12.086], [2.782, 8.894, 12.048], [6.207, 9.298, 9.951], [0.193, 0.16, 14.59], [1.527, 10.396, 10.225], [10.194, 1.612, 9.42], [6.658, 5.568, 9.65], [6.36, 5.816, 17.646], [1.259, 4.335, 6.114], [4.125, 8.691, 8.658], [1.724, 5.934, 9.871], [7.865, 5.227, 7.33], [2.407, 1.551, 6.39], [7.976, 5.474, 13.981], [9.451, 5.762, 12.972], [0.943, 5.465, 8.537], [9.067, 4.085, 7.409], [7.778, 9.144, 9.411], [7.094, 8.425, 15.254], [0.387, 9.993, 7.939], [7.313, 1.854, 15.122], [7.707, 0.936, 13.899], [1.448, 0.438, 5.694], [8.002, 1.012, 11.049], [10.061, 4.302, 13.663], [7.754, 7.709, 8.628], [0.356, 1.807, 14.333], [8.077, 10.421, 8.394], [7.438, 4.763, 10.882], [2.833, 5.274, 13.937], [0.643, 8.482, 5.757], [5.111, 9.277, 6.318], [0.287, 9.986, 6.316], [4.492, 8.036, 7.201], [2.027, 2.975, 5.656], [0.948, 0.635, 8.941], [1.867, 4.512, 7.617], [4.29, 4.761, 14.37], [8.455, 9.743, 23.061], [5.177, 1.717, 18.691], [4.574, 9.736, 24.547], [2.399, 1.636, 18.328], [9.389, 0.997, 20.404], [2.272, 4.542, 19.836], [4.713, 9.664, 17.734], [0.511, 4.337, 20.707], [5.926, 10.27, 20.065], [4.467, 8.738, 19.497], [0.62, 0.982, 24.158], [1.918, 0.933, 20.073], [7.34, 0.994, 22.778], [8.106, 6.204, 20.91], [10.071, 7.813, 19.222], [5.872, 0.989, 24.172], [8.277, 6.902, 15.491], [3.212, 6.227, 23.067], [1.778, 9.369, 17.431], [1.765, 9.729, 24.586], [3.411, 10.044, 20.705], [4.574, 6.231, 24.549], [2.819, 7.476, 19.694], [1.766, 6.227, 24.586], [6.142, 2.939, 20.975], [7.019, 6.243, 24.6], [1.769, 2.728, 24.585], [7.87, 9.391, 18.252], [4.624, 4.487, 22.584], [0.622, 7.98, 24.163], [4.62, 0.984, 22.586], [0.621, 4.48, 24.162], [10.326, 9.528, 17.563], [3.354, 2.283, 20.875], [4.577, 2.739, 24.541], [4.501, 9.14, 14.886], [7.834, 8.099, 19.893], [1.103, 7.984, 20.68], [10.468, 0.566, 18.817], [3.245, 10.05, 16.177], [2.066, 3.806, 13.874], [7.494, 4.352, 20.342], [9.867, 0.994, 22.574], [0.64, 2.303, 20.712], [9.872, 7.988, 22.579], [4.624, 7.979, 22.589], [9.824, 9.743, 24.532], [5.871, 4.489, 24.174], [8.457, 6.243, 23.067], [0.815, 6.198, 21.314], [7.342, 7.991, 22.781], [7.02, 2.74, 24.594], [7.017, 9.74, 24.591], [8.486, 9.723, 20.944], [3.077, 5.533, 18.397], [5.977, 7.641, 20.026], [2.093, 0.979, 22.77], [9.826, 6.237, 24.54], [8.735, 2.92, 20.973], [8.455, 2.744, 23.063], [3.21, 9.73, 23.068], [0.752, 9.928, 20.879], [8.124, 10.109, 12.43], [8.661, 2.585, 15.781], [9.869, 4.491, 22.578], [2.098, 7.978, 22.777], [7.342, 4.496, 22.783], [2.094, 4.479, 22.772], [9.782, 7.705, 16.636], [9.828, 2.739, 24.534], [5.873, 7.987, 24.176], [3.21, 2.731, 23.064], [9.636, 4.812, 19.241], [6.608, 0.408, 18.151], [4.882, 6.436, 17.96], [2.338, 1.135, 12.314], [1.193, 8.011, 13.517], [9.548, 5.134, 16.335], [1.282, 6.097, 17.738], [6.116, 4.887, 14.003], [10.181, 3.537, 15.417], [6.566, 5.631, 16.017], [7.771, 6.699, 17.951], [9.85, 0.011, 15.951], [9.99, 6.214, 17.938], [1.217, 2.59, 12.665], [5.547, 6.927, 13.676], [3.248, 1.512, 15.964], [3.39, 3.948, 17.272], [4.686, 7.669, 11.686], [9.561, 7.144, 13.892], [6.321, 9.177, 12.842], [6.583, 4.528, 18.608], [5.071, 1.523, 20.539], [6.65, 1.028, 16.35], [7.88, 1.424, 19.021], [1.647, 9.955, 14.772]]}, "structure_after_r2SCAN": {"cell_angstrom": [10.5, 10.5, 30.0], "elements": "Si O O O O Si O Si O O O O O O O O Si O O O O Si Si O Si Si Si Si O O O O O O O O O Si O O O Si Si O O O Si O Si Si Si Si O O Si O O O O O O O Si Si O O Si Si O Si O O Hf O O O Hf O O Hf O Hf Hf Hf O O O Hf Hf Hf O O O O O O O O O O O Hf O Hf Hf O O O Hf Hf O Hf O Hf O O O O O Hf Hf O O O O O Hf O O O O Hf Hf O Hf O O O O O O O Hf Hf O Ta O O Ca O O Ta Ta O O O Ta Ta O O O Ca O O O Ta O O O", "tags": "1111100110011010000000000111011101111111110010011001101101101011000000012121111111212112121212121221222211211111112122222122211122122111222212221111111111111111111111111", "positions_angstrom": [[2.7, 10.307, 11.344], [8.766, 5.619, 11.491], [2.373, 6.398, 14.715], [1.799, 3.774, 11.236], [4.091, 0.138, 10.57], [8.188, 0.898, 7.049], [1.486, 5.811, 5.4], [2.884, 2.526, 16.936], [3.158, 5.767, 12.24], [5.612, 6.841, 7.397], [10.018, 4.666, 8.66], [8.209, 3.401, 10.245], [10.199, 9.926, 13.246], [2.063, 1.444, 8.02], [8.673, 8.999, 10.727], [3.98, 1.221, 6.072], [5.26, 0.381, 6.642], [0.76, 6.857, 7.716], [5.217, 0.581, 8.243], [10.128, 4.132, 6.153], [8.543, 2.496, 7.376], [6.962, 6.324, 8.195], [1.515, 7.2, 6.309], [6.756, 0.891, 6.237], [4.861, 9.972, 9.351], [1.822, 5.388, 11.352], [9.13, 2.075, 10.563], [6.014, 8.426, 14.268], [9.312, 0.175, 6.075], [1.328, 3.029, 16.548], [6.669, 3.11, 14.607], [0.61, 6.054, 12.156], [3.102, 7.544, 6.523], [10.158, 2.294, 11.803], [6.457, 4.563, 12.083], [2.867, 8.871, 12.004], [6.21, 9.295, 9.957], [0.382, 0.12, 14.553], [1.538, 10.394, 10.222], [10.202, 1.615, 9.386], [6.718, 5.57, 9.66], [6.684, 5.767, 17.583], [1.259, 4.335, 6.114], [4.125, 8.691, 8.658], [1.786, 5.911, 9.838], [7.865, 5.227, 7.33], [2.407, 1.551, 6.39], [8.156, 5.476, 13.92], [9.598, 5.719, 12.922], [0.943, 5.465, 8.537], [9.067, 4.085, 7.409], [7.785, 9.143, 9.41], [7.314, 8.385, 15.23], [0.387, 9.993, 7.939], [7.585, 1.863, 15.113], [7.965, 0.93, 13.896], [1.448, 0.438, 5.694], [8.086, 0.989, 11.083], [10.197, 4.234, 13.592], [7.754, 7.709, 8.628], [0.54, 1.765, 14.312], [8.077, 10.421, 8.394], [7.544, 4.767, 10.862], [3.012, 5.238, 13.893], [0.643, 8.482, 5.757], [5.111, 9.277, 6.318], [0.287, 9.986, 6.316], [4.492, 8.036, 7.201], [2.027, 2.975, 5.656], [0.948, 0.635, 8.941], [1.867, 4.512, 7.617], [4.461, 4.671, 14.285], [8.722, 9.77, 22.97], [5.458, 1.795, 18.592], [4.842, 9.763, 24.456], [2.742, 1.553, 18.217], [9.653, 0.997, 20.317], [2.63, 4.528, 19.779], [4.957, 9.679, 17.73], [0.873, 4.393, 20.65], [6.002, 10.341, 20.068], [4.742, 8.709, 19.483], [0.888, 1.008, 24.067], [2.151, 0.931, 19.963], [7.607, 1.021, 22.686], [8.43, 6.222, 20.823], [10.4, 7.83, 19.123], [6.139, 1.016, 24.08], [8.522, 6.879, 15.466], [3.48, 6.254, 22.976], [1.984, 9.38, 17.459], [2.033, 9.756, 24.494], [3.368, 9.741, 20.712], [4.842, 6.257, 24.457], [3.165, 7.381, 19.543], [2.034, 6.253, 24.494], [6.441, 3.112, 20.88], [7.287, 6.269, 24.508], [2.037, 2.754, 24.493], [8.126, 9.4, 18.202], [4.892, 4.513, 22.492], [0.89, 8.006, 24.071], [4.888, 1.011, 22.495], [0.889, 4.506, 24.07], [10.519, 9.551, 17.547], [3.638, 2.222, 20.762], [4.845, 2.765, 24.449], [4.695, 9.093, 14.924], [8.193, 8.079, 19.832], [1.543, 8.108, 20.59], [10.679, 0.697, 18.657], [3.432, 10.044, 16.17], [2.143, 3.821, 13.891], [7.887, 4.376, 20.208], [10.135, 1.02, 22.483], [0.948, 2.338, 20.607], [10.139, 8.014, 22.487], [4.892, 8.005, 22.498], [10.092, 9.769, 24.441], [6.139, 4.516, 24.082], [8.725, 6.269, 22.976], [1.159, 6.293, 21.142], [7.61, 8.017, 22.69], [7.288, 2.767, 24.502], [7.285, 9.767, 24.499], [8.685, 9.745, 20.858], [3.398, 5.509, 18.32], [6.32, 7.709, 19.946], [2.361, 1.006, 22.679], [10.093, 6.264, 24.449], [9.035, 2.914, 20.891], [8.723, 2.77, 22.971], [3.478, 9.757, 22.977], [0.836, 9.993, 20.678], [8.288, 10.075, 12.445], [8.918, 2.602, 15.779], [10.137, 4.518, 22.486], [2.366, 8.004, 22.686], [7.61, 4.523, 22.691], [2.362, 4.505, 22.68], [10.06, 7.704, 16.557], [10.095, 2.766, 24.443], [6.141, 8.013, 24.084], [3.478, 2.757, 22.972], [9.986, 4.84, 19.17], [6.805, 0.374, 18.099], [5.218, 6.374, 17.925], [2.396, 1.107, 12.31], [1.358, 7.972, 13.524], [9.858, 5.143, 16.259], [1.638, 6.107, 17.598], [6.303, 4.861, 14.004], [10.454, 3.526, 15.38], [6.819, 5.592, 15.953], [8.069, 6.684, 17.851], [10.02, -0.05, 15.893], [10.359, 6.237, 17.858], [1.303, 2.588, 12.631], [5.707, 6.9, 13.69], [3.489, 1.487, 15.838], [3.661, 3.915, 17.173], [4.831, 7.705, 11.721], [9.75, 7.114, 13.835], [6.478, 9.16, 12.864], [6.965, 4.458, 18.48], [5.413, 1.674, 20.442], [6.921, 1.014, 16.325], [8.038, 1.379, 19.043], [1.837, 9.92, 14.771]]}, "run_times": ["melt and quench of 2 cells with the learned potential PET-MAD, 64 runs (169 atoms): 2,121 to 4,996 s each on 4 vCPUs (AMD EPYC, Intel Xeon).", "r²SCAN relaxation, 128 runs (169 atoms): 104 to 1,045 s each on 16 vCPUs (AMD EPYC, Intel Xeon).", "HSE06 single point, 4 runs (169 atoms): 406 to 755 s each on 16 vCPUs (AMD EPYC)."]}